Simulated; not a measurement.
{"fragment": "Mo(cyclo[CCHCHCHCHCH])(C6H6)", "formula": "MoC12H11", "abbreviations": {"C6H6": "benzene, C6H6"}, "face": "Mo₅Si₃(110)", "about": "Part of a network of reactions for the thermal atomic layer deposition of Mo5Si3 on itself. The slab was cut from the crystal at rev-vdW-DF2's lattice (a = 9.661, c = 4.905 Å), and is 6.8 Å thick, with its lowest 39% of atoms held and Si outermost. In rev-vdW-DF2 it had the lowest surface energy of 18 endings of 3 low-index faces that aren't polar, each in its smallest cell, at chemical potentials midway between those of the film's equilibria with its two neighbouring solids. In rev-vdW-DF2's tests of this slab with Cl, CO and an adatom, a finer k-mesh than the energies' moved an energy of adsorption by up to 0.01 eV (0.7%), a wider cell (where the site was the same) by 0.010 eV (0.5%), and more held layers by 0.11 eV (5.8%), where the percentages are of those energies' mean size.", "method": "Plane-wave PAW DFT. rev-vdW-DF2 made the structures and vibrations, from starts that learned potentials proposed, and r²SCAN+rVV10, optB88-vdW and RPBE are single points on those structures. optB88-vdW is close kin to rev-vdW-DF2, so their agreement shows little, and RPBE has no dispersion, so it binds large fragments too weakly. A star marks what is adsorbed. Each fragment is alone in its cell on a clean face, where a film that grows is crowded and rough. Energies are electronic, with no zero-point energy unless they say so. The slab is Mo50Si40, with its lowest 35 atoms held, in a cell of 1.68 nm² by 25 Å, with a dipole correction. Its k-mesh is 2×2 shifted for structures and 3×3 shifted for energies, which are extrapolated from a Gaussian smearing of 0.2 eV. Each energy had a search for lower electronic states. rev-vdW-DF2's also tested for a magnet, and the other methods have spin only where it found one. Free molecules and solids were relaxed in rev-vdW-DF2 too, in cells and meshes of their own, and each method has one cutoff for them and the slab. Atoms count as bonded within 1.22 times the sum of their covalent radii plus 0.1 Å, and hollows of different stacking aren't told apart. Wavenumbers are with the slab held still, so by the reduced mass the stretch of a bond to one of its atoms is too low, by up to about half where that atom is much the lighter.", "search": "The learned potential PET-MAD relaxed 112 starts, which were made by docking it at random sites. It then tried 96 changes to the lowest. Another learned potential relaxed 144 more starts. DFT relaxed 4 of the proposed structures.", "known_errors": ["Against 9 binding energies of H, O and small molecules on Ru, Rh and Ir, derived from measurements, the mean absolute error was 0.33 eV (29% of the mean size) in rev-vdW-DF2, 0.49 (43%) in r²SCAN+rVV10, 0.33 (29%) in optB88-vdW and 0.29 (25%) in RPBE. In rev-vdW-DF2, all of them were too strong. RPBE's error is mostly that of NH₃ and two alkanes, which it binds too weakly or not at all. In rev-vdW-DF2, 7 differences between them of over 0.2 eV (0.61 on average) were 25% off, and 100% had the right sign. So rev-vdW-DF2 missed our pass mark (0.2 eV and 25%, with differences under 50% off and 85% right in sign). Trends between faces are barely tested. No measured case had a halogen, a precursor or a large ligand, or was on Mo or a compound.", "In all 26 whole reactions that were checked against tabulated enthalpies (of metal halides, carbonyls and RuO₄), all four methods put the way from the gaseous precursor to the film too far uphill, by a mean 1.6 to 1.9 eV a molecule (47% to 57% of the mean size). Their spread doesn't show this error, and how it's shared among the steps is unknown.", "A random 75 early fragments were searched again, about three times as hard and from another seed. In rev-vdW-DF2 that found a state over 0.1 eV lower (3% of a mean formation energy) in 6 of them, by at most 0.8 eV. The larger ones among them had had about 50 to 65 starts on PET-MAD, where later ones have 112."], "first_starts_that_became_something_else_on_PET-MAD": {"Mo(cyclo[CCHCHCHCHCH])* + C6H6*": 4, "Mo([CH]1[CH][CH][C]([CH]2[CH][CH][CH][CH][CH]2)[CH][CH]1)*": 4, "Mo(cyclo[CCCHCHCHCH])(C6H6)* + H*": 1, "Mo(C6H6)* + cyclo[CCHCHCHCHCH]*": 1}, "formation_energy_eV": {"reaction": "Mo(solid) + 12 CH4(g) → Mo(cyclo[CCHCHCHCHCH])(C6H6)* + 18.5 H2(g)", "rev-vdW-DF2": 11.68, "r²SCAN+rVV10": 13.32, "optB88-vdW": 11.52, "RPBE": 15.0, "range": "3.48 eV, 27% of their mean size (1.80 eV without RPBE)", "signs": "agree"}, "in_rev-vdW-DF2": {"bonded": "Mo to 1 Mo and 2 Si; C to 2 Mo", "bonds_to_the_slab_Å": {"Mo1–Si(s)": [2.46, 2.5], "Mo1–Mo(s)": [2.85], "C14–Mo(s)": [2.24, 2.43]}, "own_bonds_Å": {"Mo1–C2": 2.3, "Mo1–C4": 2.27, "C2–C4": 1.43, "Mo1–C6": 2.34, "C4–C6": 1.42, "Mo1–C8": 2.31, "C6–C8": 1.41, "Mo1–C10": 2.27, "C8–C10": 1.43, "Mo1–C12": 2.31, "C2–C12": 1.41, "C10–C12": 1.43, "Mo1–C14": 2.34, "C14–C15": 1.44, "C15–C17": 1.4, "C17–C19": 1.4, "C19–C21": 1.39, "Mo1–C23": 2.57, "C14–C23": 1.45, "C21–C23": 1.41}, "bader_charge_e": -0.11, "bader_charges_e": {"Mo1": 0.81, "C2": -0.11, "C4": -0.12, "C6": -0.09, "C8": -0.11, "C10": -0.13, "C12": -0.1, "C14": -0.51, "C15": -0.07, "C17": -0.02, "C19": -0.02, "C21": -0.02, "C23": -0.13}, "work_function_eV": {"clean": 4.94, "with_it": 3.93}, "d_band_centre_of_the_bonded_atoms_when_clean_eV": -0.32, "largest_move_of_a_slab_atom_Å": 0.21, "wavenumbers_cm-1": "45 52 57 63 113 132 138 153 179 184 204 268 330 348 361 400 401 435 476 590 593 596 605 609 674 691 774 785 822 852 861 878 912 917 928 937 956 960 979 981 992 997 1027 1044 1113 1127 1131 1141 1169 1235 1299 1309 1377 1379 1415 1416 1421 1457 1479 1506 1528 3010 3031 3067 3077 3077 3087 3092 3100 3105 3111 3117", "poses_and_their_eV_above_it_on_the_structures_mesh": [["Mo to 1 Mo and 2 Si; C to 2 Mo", 0.0], ["Mo to 3 Mo and 3 Si; C to 1 Mo; C to 2 Mo; H to 1 Mo; C to 1 Si (×2)", 0.13], ["Mo to 3 Mo and 3 Si; C to 1 Mo; C to 2 Mo; H to 1 Mo", 0.41]], "structure_Å": "Mo1 0.00 0.00 1.84; C2 -1.30 1.62 2.83; H3 -2.03 2.27 2.35; C4 -1.69 0.33 3.32; H5 -2.73 0.00 3.23; C6 -0.74 -0.46 4.02; H7 -1.03 -1.43 4.40; C8 0.62 -0.07 4.07; H9 1.36 -0.74 4.50; C10 1.03 1.17 3.49; H11 2.08 1.48 3.51; C12 0.04 2.04 2.94; H13 0.34 3.01 2.53; C14 1.05 -1.95 1.08; C15 2.32 -2.05 1.74; H16 3.17 -1.47 1.36; C17 2.52 -2.82 2.89; H18 3.52 -2.88 3.32; C19 1.46 -3.52 3.46; H20 1.63 -4.16 4.33; C21 0.18 -3.38 2.93; H22 -0.67 -3.91 3.38; C23 -0.04 -2.57 1.80; H24 -1.05 -2.59 1.36; Mo(s) 0.56 -0.86 -0.82; Si(s) -1.63 0.39 0.03; Si(s) 0.62 1.60 0.03; Mo(s) 1.83 -3.16 -0.88"}, "run_times": ["a search for a fragment's poses with the learned potential PET-MAD (114 atoms): 1,326 s on 16 vCPUs (AMD EPYC).", "relaxations with a learned potential, and not DFT (114 atoms): 32 s on one shared H100.", "rev-vdW-DF2 relaxation of a slab, 5 runs (90 to 114 atoms): 49 to 1,272 s each on 16 vCPUs (AMD EPYC, Intel Xeon).", "rev-vdW-DF2 single point on a slab, with a search for lower electronic states, 3 runs (90 to 114 atoms): 79 to 846 s each on 16 vCPUs (AMD EPYC, Intel Xeon).", "r²SCAN+rVV10 single point on a slab, with a search for lower electronic states, 2 runs (90 to 114 atoms): 182 to 340 s each on 16 vCPUs (AMD EPYC).", "optB88-vdW single point on a slab, with a search for lower electronic states, 2 runs (90 to 114 atoms): 148 to 248 s each on 16 vCPUs (Intel Xeon).", "RPBE single point on a slab, with a search for lower electronic states, 2 runs (90 to 114 atoms): 72 to 86 s each on 16 vCPUs (AMD EPYC).", "rev-vdW-DF2 force constants of an adsorbate by finite differences in the DFT code, 4 runs (114 atoms): 1,070 to 2,640 s each on 16 vCPUs (AMD EPYC, Intel Xeon)."]}